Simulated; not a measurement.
{"formula": "Mg2Sn2As3P", "space_group": "C2", "property": "Seebeck coefficient against doping and temperature", "of": {"carriers": "electrons"}, "method": {"name": "Boltzmann equation at a constant relaxation time, on r²SCAN's bands with spin–orbit coupling and without rVV10", "program": "The DFT code and BoltzTraP2 26.3.1"}, "notes": ["BoltzTraP2 interpolated the bands from 405 k-points that symmetry leaves distinct, and misses further points near the edges by about 1 meV.", "Each mass is that of one parabolic band with as many electrons and the same conductivity or Seebeck coefficient.", "The values without an axis are for grains of all orientations side by side. In so low a symmetry the axes are the conductivity's principal ones, which are found anew at each doping and temperature.", "While one sign of carrier conducts, the coefficient depends on how the relaxation time changes with energy, and not on its length. The second set of values has scattering in proportion to the density of states, which in doped crystals missed measurements by more, nearly always falling short, and sometimes had the wrong sign.", "Doping only moves the Fermi level in the static crystal's bands, which is crude at 10²¹ per cm³. Phonon drag and polarons are left out, and whether the crystal can be so doped or so heated isn't calculated.", "The remaining notes are on the crystal's structure and ground state.", "The gap in r²SCAN+rVV10 is typically 20 to 30% too narrow, by our tests."], "caution": "Some of these results are doubtful; see the notes after them.", "structure": {"cell": {"a": 13.186, "b": 6.044, "c": 6.004, "beta": 116.86}, "sites": [["Mg", "4c", 0.121, 0, 0.8629], ["Sn", "4c", 0.1242, 0.5105, 0.3777], ["As", "2a", 0, 0.2578, 0], ["As", "4c", 0.2502, 0.2579, 0.7533], ["P", "2b", 0, 0.7493, 0.5]], "relaxed_in": "r²SCAN+rVV10", "starting_structure": "a calculated one from the Open Quantum Materials Database"}, "values": {"net_doping_per_cm3": [1e+18, 1e+19, 1e+20, 1e+21], "seebeck_coefficient_microvolt_per_K": {"300 K": [-222, -77, -53, null], "600 K": [-318, -148, -110, null], "900 K": [-414, -240, -170, null]}, "seebeck_coefficient_with_scattering_by_density_of_states_microvolt_per_K": {"300 K": [-170, -38, 56, null], "600 K": [-252, -82, 36, null], "900 K": [-316, -132, 3, null]}, "seebeck_coefficient_by_axis_microvolt_per_K": {"best conducting": {"300 K": [-222, -77, -53, null], "600 K": [-317, -147, -112, null], "900 K": [-413, -239, -174, null]}, "second": {"300 K": [-222, -77, -56, null], "600 K": [-319, -150, -114, null], "900 K": [-418, -245, -176, null]}, "third": {"300 K": [-222, -77, -51, null], "600 K": [-318, -147, -103, null], "900 K": [-412, -237, -157, null]}}, "conductivity_over_relaxation_time_1e18_per_ohm_m_s": {"300 K": [0.22, 1.9, 11, null], "600 K": [0.19, 1.7, 9.9, null], "900 K": [0.15, 1.4, 8.5, null]}, "conductivity_over_relaxation_time_by_axis_1e18_per_ohm_m_s": {"best conducting": {"300 K": [0.23, 2.0, 11, null], "600 K": [0.2, 1.8, 10, null], "900 K": [0.16, 1.4, 9.0, null]}, "second": {"300 K": [0.22, 1.9, 11, null], "600 K": [0.19, 1.7, 10, null], "900 K": [0.15, 1.4, 8.8, null]}, "third": {"300 K": [0.21, 1.8, 10, null], "600 K": [0.18, 1.6, 9.2, null], "900 K": [0.14, 1.3, 7.8, null]}}, "undoped_seebeck_coefficient_microvolt_per_K": {"600 K": -652, "900 K": -407}, "undoped_seebeck_coefficient_with_scattering_by_density_of_states_microvolt_per_K": {"600 K": -968, "900 K": -642}, "undoped_seebeck_coefficient_by_axis_microvolt_per_K": {"best conducting": {"600 K": -521, "900 K": -333}, "second": {"600 K": -686, "900 K": -430}, "third": {"600 K": -779, "900 K": -474}}, "undoped_conductivity_over_relaxation_time_1e18_per_ohm_m_s": {"600 K": 4e-05, "900 K": 0.0034}, "undoped_conductivity_over_relaxation_time_by_axis_1e18_per_ohm_m_s": {"best conducting": {"600 K": 4.5e-05, "900 K": 0.0038}, "second": {"600 K": 3.9e-05, "900 K": 0.0034}, "third": {"600 K": 3.6e-05, "900 K": 0.0031}}, "undoped_carriers_of_each_sign_per_cm3": {"600 K": 170000000000000.0, "900 K": 1.8e+16}, "fermi_level_above_the_conduction_band_bottom_eV": {"300 K": [0.01, 0.13, 0.4, null], "600 K": [-0.05, 0.1, 0.35, null], "900 K": [-0.16, 0.04, 0.29, null]}, "conductivity_mass_in_electron_masses": {"300 K": [0.13, 0.15, 0.26, null], "600 K": [0.15, 0.16, 0.28, null], "900 K": [0.19, 0.21, 0.33, null]}, "seebeck_mass_in_electron_masses": {"300 K": [0.12, 0.12, 0.39, null], "600 K": [0.13, 0.14, 0.43, null], "900 K": [0.18, 0.21, 0.53, null]}, "highest_power_factor_over_relaxation_time_1e10_W_per_m_K2_s": {"300 K": 9.7, "600 K": 37, "900 K": 67}, "doping_at_that_power_factor_per_cm3": {"300 K": 3e+20, "600 K": 4e+20, "900 K": 7e+20}, "seebeck_coefficient_at_that_power_factor_microvolt_per_K": {"300 K": -64, "600 K": -113, "900 K": -138}, "with_a_coefficient_of_at_least_100_microvolt_per_K": {"highest_power_factor_over_relaxation_time_1e10_W_per_m_K2_s": {"300 K": 1.3}, "doping_at_that_power_factor_per_cm3": {"300 K": 3e+18}, "seebeck_coefficient_at_that_power_factor_microvolt_per_K": {"300 K": -137}}, "gap_of_these_bands_eV": 1.16}, "ground_state": {"method": "r²SCAN+rVV10", "program": "dft", "energy_above_hull_meV_per_atom": 2, "magnetic_order": "none"}, "notes_on_the_results": {"notes": ["The bands have a gap of 1.16 eV, against a gap of 1.21 eV without spin–orbit coupling.", "Within 0.3 eV of their bottom, the conduction bands have minima at Γ (one valley).", "The undoped values hang on the gap, and the coefficient above all on the assumption that electrons and holes have the same relaxation time. At 600 and 900 K they hold only for a perfect crystal, since a real one's defects can outnumber so few carriers. At 600 K the coefficient can be tens of μV/K off, since the sums count no state over 18 kT from the Fermi level. At 300 K the gap is too wide for the sums to give them.", "A null Seebeck coefficient at one doping is where the Fermi level would lie over 0.5 eV beyond the gap, which wasn't calculated.", "The highest power factor is sought among the dopings of 10¹⁷ to 10²¹ per cm³ that give the coefficient the carriers' own sign, and leave the Fermi level within 0.5 eV of the gap. At 300, 600 and 900 K it is still rising at one of those limits. At 300 K its coefficient is under 100 μV/K in size, so the carriers' own conduction of heat would leave a poor thermoelectric."], "on_the_method": {"known_error": "In our only tests with gaps over 1 eV in r²SCAN, on three oxides and TiCoSb, whose gaps reach 2.2 eV, it fell short of all 14 measured coefficients, typically by a third."}}, "run_times": {"this_property": ["r²SCAN single point, 2 runs (8 atoms): 10 s (50 k-points) and 17 s (200 k-points) on 4 vCPUs (AMD EPYC).", "r²SCAN single point with band energies, 2 runs (8 atoms, 50 k-points): 8 s (bands at 5 k-points) and 20 s (bands at 106 k-points) on 4 vCPUs (AMD EPYC).", "r²SCAN+SOC single point with band energies, 4 runs (8 atoms, 50 k-points): from 20 s (bands at 40 k-points) to 69 s (bands at 164 k-points) on 16 vCPUs (AMD EPYC), summing to 2.7 min.", "BoltzTraP2, band interpolation and Boltzmann transport (8 atoms, 16 bands, 405 irreducible k-points): 22 s on 4 vCPUs (AMD EPYC).", "BoltzTraP2, band interpolation and search for valleys (8 atoms, 16 bands, 405 irreducible k-points): 17 s on 4 vCPUs (AMD EPYC).", "Together these used 49 vCPU-minutes."]}}